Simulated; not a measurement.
{"formula": "YAt2Br", "space_group": "C2/m", "property": "electric field gradients and quadrupole couplings", "method": {"name": "r²SCAN+rVV10", "program": "dft", "known_error": "In our tests on 74 crystals, 83 quadrupole couplings of various elements lay typically 10% from the measured ones, and within 25% four times in five, though small ones can be far off."}, "notes": ["The gradients are for atoms at rest. Vzz is the tensor's principal value of largest size. A coupling is the size of eQVzz/h, for the isotope's tabulated quadrupole moment Q (Stone, IAEA, INDC(NDS)-0833, 2021).", "Spin–orbit coupling is left out, which can move the gradients at and beside At. In our tests it moved some heavy elements' by next to nothing, and Bi's in Bi₂Se₃ by over half.", "We haven't compared a gradient at At with measurement, so the known error doesn't cover it.", "The remaining notes are on the crystal's structure and ground state.", "Nearly all the compounds of At from which the hull is built are copies of like elements' compounds, so a missing competing phase is likelier than usual.", "Spin–orbit coupling, left out unless a result names it, is strong in At. In our r²SCAN tests it raised four astatides' formation energies by 0.2 eV per At atom, lowered KAtF₄'s by as much, and narrowed the astatides' gaps by up to 0.9 eV.", "The gap in r²SCAN+rVV10 is typically 20 to 30% too narrow, by our tests.", "With spin–orbit coupling a gap in r²SCAN+rVV10 is usually too narrow, so it needn't be nearer the real one than the gap without."], "structure": {"cell": {"a": 7.586, "b": 12.723, "c": 7.482, "beta": 108.75}, "sites": [["Y", "4g", 0, 0.1619, 0], ["At", "8j", 0.249, 0.3334, 0.2575], ["Br", "4i", 0.21, 0, 0.2249]], "relaxed_in": "r²SCAN+rVV10", "starting_structure": "a guess, made by putting other elements into another crystal's structure, with its cell estimated from like compounds, by learned potentials and a fit to DFT's volumes"}, "values": {"sites": {"Y": {"Vzz_1e21_V_per_m2": 1.14, "asymmetry": 0.69}, "At": {"Vzz_1e21_V_per_m2": -37.9, "asymmetry": 0.17}, "Br": {"Vzz_1e21_V_per_m2": -9.96, "asymmetry": 0.23, "Vzz_axis": "at 89° to its shortest bond (to Y)", "isotope": "79Br", "quadrupole_coupling_size_MHz": 74.4, "highest_NQR_line_MHz": 37.5}}}, "ground_state": {"method": "r²SCAN+rVV10", "program": "dft", "energy_above_hull_meV_per_atom": 15, "magnetic_order": "none"}, "notes_on_the_results": {"notes": ["By Löwdin's projections, Br's p orbital along the axis of Vzz holds 1.86 electrons, and the two across it 1.77 each on average. These counts move charge from anions to cations, so they compare only between sites with like neighbours, and to about 0.03 electron. In our tests an imbalance of under 0.2 electron followed the gradient poorly."]}, "run_times": {"this_property": ["r²SCAN+rVV10 single point with electric field gradients (8 atoms, 5×5×5 k-mesh): 33 s on 4 vCPUs (Intel Xeon).", "r²SCAN+rVV10 single point (8 atoms, 5×5×5 k-mesh): 70 s on 4 vCPUs (Intel Xeon).", "Together these used 6.9 vCPU-minutes."]}}